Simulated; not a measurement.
{"formula": "Ti3V3Sn2", "space_group": "R32", "property": "electric field gradients and quadrupole couplings", "method": {"name": "r²SCAN", "program": "dft", "known_error": "In our tests on 74 crystals, none a known magnet or with a U, 83 quadrupole couplings lay typically 10% from the measured ones, but small ones can be far off, and in four salts with nearly degenerate d orbitals Fe's Mössbauer splittings were mostly 1.6 to 3 times too large."}, "notes": ["The gradients are for atoms at rest. Vzz is the tensor's principal value of largest size. A coupling is the size of eQVzz/h, for the isotope's tabulated quadrupole moment Q (Stone, IAEA, INDC(NDS)-0833, 2021).", "Spin–orbit coupling is left out, which can move the gradients at and beside Sn. In our tests it moved some heavy elements' by next to nothing, and Bi's in Bi₂Se₃ by over half.", "The remaining notes are on the crystal's structure and ground state.", "r²SCAN can give a metal moments that are too large, or that the real one lacks, and can choose the wrong order.", "r²SCAN's large moments on V made several metals' volumes over 5% too large in our tests."], "caution": "Some of these results are doubtful; see the notes after them.", "values": {"sites": {"Ti": {"Vzz_1e21_V_per_m2": 1.21, "asymmetry": 0.81, "isotope": "49Ti", "quadrupole_coupling_size_MHz": 7.21, "highest_NQR_line_MHz": 1.44}, "V": {"Vzz_1e21_V_per_m2": -1.38, "asymmetry": 0.57, "Vzz_axis": "at 83° to its shortest bond (to Ti)", "isotope": "51V", "quadrupole_coupling_size_MHz": 1.73, "highest_NQR_line_MHz": 0.359}, "Sn": {"Vzz_1e21_V_per_m2": 2.02, "asymmetry": 0.0}}}, "structure": {"cell": {"a": 7.318, "c": 8.754}, "sites": [["Ti", "9d", 0.254, 0, 0], ["V", "9e", 0.7411, 0, 0.5], ["Sn", "6c", 0, 0, 0.255]], "relaxed_in": "r²SCAN", "starting_structure": "a calculated one from the Open Quantum Materials Database"}, "ground_state": {"method": "r²SCAN", "program": "dft", "energy_above_hull_meV_per_atom": 102, "magnetic_order": "antiferromagnetic"}, "notes_on_the_results": {"notes": ["By Löwdin's projections, V's d orbitals hold 3.98 electrons, and dxy + dx²−y² − (dxz + dyz)/2 − dz² is +0.01, with z along the axis of Vzz. These counts move charge from anions to cations, so they compare only between sites with like neighbours, and to about 0.03 electron. A positive imbalance makes Vzz more positive, but uneven p orbitals, which aren't counted, often outweigh it.", "At Ti and Sn, a coarser mesh of k-points may change the gradient by up to a quarter, or by 0.04 × 10²¹ V/m² where it is small.", "The gradients are those of the magnetic state, whose order, uneven filling of the orbitals or slight distortion can give a site a gradient or an asymmetry that the structure's symmetry forbids. Where it makes a site's atoms differ, the largest is given. Vzz runs from +1.14 to +1.21 at Ti and from −1.08 to +2.02 at Sn. An NQR line leaves out the hyperfine field of that order, which would split it.", "Where the asymmetry is near 1, Vzz's sign and axis say little.", "The remaining notes are on the crystal's structure and ground state.", "In its magnetic order, a distortion shifts atoms by up to 0.05 Å, which is averaged out in the structure that is given."]}, "run_times": {"this_property": ["r²SCAN single point with electric field gradients, 2 runs (32 atoms, spin-polarised): 1.9 min (108 k-points) and 2.8 min (196 k-points) on 16 vCPUs (AMD EPYC).", "r²SCAN single point (32 atoms, 200 k-points, spin-polarised): 4.0 min on 16 vCPUs (AMD EPYC).", "Together these used 2.3 vCPU-hours."]}}